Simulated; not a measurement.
{"formula": "CdSeO3", "space_group": "Pnma", "property": "orbital make-up of the electronic states", "method": {"name": "r²SCAN, with Löwdin's projections of the states", "program": "our DFT code", "known_error": "In our tests on 61 crystals, our DFT code and VASP agreed within 0.05 eV on a centre and 1 point on a share nine times in ten, but another choice of orbitals often changes a share by 10 to 60% of itself, and typically moves a centre by 0.1 eV, or by 0.3 for an early metal's d and 0.7 for a metal's p."}, "notes": ["Our DFT code projects the states on free atoms' orbitals, made orthogonal by Löwdin's method, and our own script averages over energy, so counts and shares are approximate.", "A shell's centre is the mean energy of the middle 80% of its filled states, over all its element's atoms, and its marks are the means around their 10% and 90% points. Its count includes its share of the bonds, so a formally empty shell has one too.", "What a shell has below the lowest energy that is counted, as in the 2s bands of N, O and F, is left out, so its count can be short.", "In our tests against measurement (in arXiv:1505.05245 and arXiv:2007.11150), r²SCAN put the d states of Zn and Cd 1.6 to 3.2 eV too high.", "Energies are from the valence-band top, and states are counted down to −12 eV, or −17 for Cd 4d. A shell may have gaps between its marks, so its centre is a mean and needn't be a level. Weight in a distant band can pull a mark far out, and the centre too.", "The shares of the highest filled and the lowest empty state are means over any states that are degenerate with them. Those within 0.3 eV can differ, since a flatter band nearby can outweigh that state.", "These states are calculated without spin–orbit coupling, which would split Se 4p.", "The remaining notes are on the crystal's structure and ground state.", "The gap in r²SCAN is typically 20 to 30% too narrow, by our tests."], "caution": "Some of these results are doubtful; see the notes after them.", "structure": {"cell": {"a": 6.325, "b": 8.119, "c": 5.306}, "sites": [["Cd", "4a", 0, 0, 0], ["Se", "4c", 0.0293, 0.25, 0.4831], ["O", "4c", 0.0893, 0.25, 0.7971], ["O", "8d", 0.175, 0.0872, 0.3693]], "relaxed_in": "r²SCAN", "starting_structure": "a measured one from the Crystallography Open Database"}, "values": {"filled_shells": {"Cd 4d": {"electrons_per_atom": 9.9, "centre_eV": -6.45, "lower_mark_eV": -7.1, "upper_mark_eV": -4.7}, "Se 4p": {"electrons_per_atom": 2.1, "centre_eV": -4.7, "lower_mark_eV": -7.0, "upper_mark_eV": -1.0}, "O 2p": {"electrons_per_atom": 5.0, "centre_eV": -2.72, "lower_mark_eV": -6.5, "upper_mark_eV": -0.6}}, "shares_within_0.3_eV_of_the_valence_band_top_percent": {"O 2p": 70, "Se 4p": 12, "Cd 4d": 3, "the rest": 14}, "shares_within_0.3_eV_of_the_conduction_band_bottom_percent": {"Se 4p": 23, "O 2p": 10, "the rest": 67}, "shares_of_the_highest_filled_state_percent": {"O 2p": 65, "Se 4p": 16, "Cd 4d": 2, "the rest": 17}, "shares_of_the_lowest_empty_state_percent": {"Se 4p": 25, "O 2p": 7, "the rest": 68}}, "ground_state": {"method": "r²SCAN", "program": "our DFT code", "energy_above_hull_meV_per_atom": 0, "magnetic_order": "none"}, "notes_on_the_results": {"notes": ["The rest of the states lies in shells that aren't named, such as most elements' outer s, or in no orbital, as between the atoms. At the conduction-band bottom it is so large that the named shells are a poor description. Most metals' empty p shells aren't projected on, so their neighbours' counts and shares take in part of that weight."]}, "run_times": {"this_property": ["Our DFT code, r²SCAN single point with density of states (20 atoms, 60 k-points, 693-point k-mesh for the density of states): 26 s on 16 vCPUs (AMD EPYC)."]}}